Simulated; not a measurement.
{"formula": "C9H17CoN6", "space_group": "P-1", "property": "spin–orbit splittings at the band edges", "method": {"name": "r²SCAN with spin–orbit coupling", "program": "dft", "known_error": "In our tests on 11 semiconductors with no atom heavier than tellurium, r²SCAN's split-off energies were typically 5% under the measured ones (in Carrier and Wei, arXiv:cond-mat/0403409), while its gaps are usually too narrow, and its spin splittings have had only one test against measurement (Sakano et al., arXiv:1205.3005)."}, "notes": ["The bands, and so the gap, were made self-consistent with spin–orbit coupling, with no atom moved.", "The crystal has an inversion, which with time reversal keeps every level twofold, so no band's spins are split.", "Coordinates of k are in the reciprocal axes of the conventional cell.", "The remaining notes are on the crystal's structure and ground state.", "In a crystal of molecules, the gap in r²SCAN+rVV10 was typically 35 to 45% narrower than by G₀W₀ in our tests."], "values": {"r²SCAN_gap_without_the_coupling_eV": 3.53, "r²SCAN_gap_with_the_coupling_eV": 3.52, "valence_top_at": "zone-boundary point k = (0.5, 0.5, 0.5)", "conduction_bottom_at": "Γ", "valence_spin_splitting_meV": 0, "valence_spin_splitting_coefficient_α_eV_Å": 0, "conduction_spin_splitting_meV": 0, "conduction_spin_splitting_coefficient_α_eV_Å": 0}, "structure": {"cell": {"a": 6.505, "b": 7.057, "c": 13.989, "alpha": 77.82, "beta": 79.26, "gamma": 67.89}, "sites": [["Co", "2i", 0.236, 0.4507, 0.2178], ["C", "2i", 0.018, 0.5858, 0.7032], ["C", "2i", 0.0102, 0.7755, 0.0747], ["C", "2i", 0.0646, 0.141, 0.8292], ["C", "2i", 0.0524, 0.8097, 0.3321], ["C", "2i", 0.2396, 0.7027, 0.3963], ["C", "2i", 0.2932, 0.4712, 0.4221], ["C", "2i", 0.3204, 0.1866, 0.1871], ["C", "2i", 0.4724, 0.1364, 0.3734], ["C", "2i", 0.5023, 0.5241, 0.8579], ["N", "2i", 0.0833, 0.5478, 0.0992], ["N", "2i", 0.1201, 0.7519, 0.2327], ["N", "2i", 0.1717, 0.6113, 0.6521], ["N", "2i", 0.3357, 0.5133, 0.9017], ["N", "2i", 0.3648, 0.0271, 0.1621], ["N", "2i", 0.4016, 0.3603, 0.3371], ["H", "2i", 0.0027, 0.9783, 0.325], ["H", "2i", 0.0536, 0.4965, 0.8906], ["H", "2i", 0.0934, 0.2336, 0.6356], ["H", "2i", 0.1053, -0.0269, 0.8396], ["H", "2i", 0.1249, 0.1658, 0.9721], ["H", "2i", 0.1537, 0.8148, 0.0349], ["H", "2i", 0.1422, 0.4349, 0.4513], ["H", "2i", 0.2118, 0.1769, 0.7919], ["H", "2i", 0.1881, 0.4861, 0.0405], ["H", "2i", 0.1904, 0.7656, 0.4656], ["H", "2i", 0.2447, 0.811, 0.2015], ["H", "2i", 0.3248, 0.0937, 0.4004], ["H", "2i", 0.3904, 0.735, 0.3603], ["H", "2i", 0.407, 0.4082, 0.4789], ["H", "2i", 0.4244, 0.9007, 0.5672], ["H", "2i", 0.4319, 0.9492, 0.686], ["H", "2i", 0.4526, 0.6093, 0.6845]], "relaxed_in": "r²SCAN+rVV10", "starting_structure": "a measured one from the Crystallography Open Database"}, "ground_state": {"method": "r²SCAN+rVV10", "program": "dft", "energy_above_hull_meV_per_atom": 147, "magnetic_order": "none"}, "notes_on_the_results": {"notes": ["Without the coupling, the valence edge at the zone-boundary point k = (0.5, 0.5, 0) has three levels within 99 meV. With it, the second pair of levels there lies 55 meV lower than the first, and the third 126 meV lower. The closest fit to one threefold level has a split-off energy of 75 meV. That doesn't count as a value, since without the coupling another level lies only 12 meV beyond them, and may be among those pairs.", "Without the coupling, the conduction edge isn't a threefold level that lies clear of the other bands, so it gets no split-off energy.", "The remaining notes are on the crystal's structure and ground state.", "Its volume ends 6% smaller than in the measured structure from which it began. The calculation leaves out thermal and zero-point expansion."]}, "run_times": {"this_property": ["r²SCAN single point, 2 runs (66 atoms): 13 s (24 k-points) and 27 s (80 k-points) on 16 vCPUs (Intel Xeon).", "r²SCAN single point with band energies, 3 runs (66 atoms, 24 k-points): from 17 s (bands at 81 k-points) to 69 s (bands at 78 k-points) on 16 vCPUs, summing to 1.8 min.", "r²SCAN+SOC single point with band energies (66 atoms, 24 k-points, with a search for the band edges over many further k-points): 23 s on 16 vCPUs (AMD EPYC).", "Together these used 45 vCPU-minutes."]}}